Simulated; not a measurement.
{"formula": "LiGaO2", "space_group": "Pna2_1", "property": "spontaneous polarisation and its reversal", "method": {"name": "r²SCAN, by the Berry phase along a path from a relaxed non-polar structure, at 0 K", "program": "Our DFT code, with our own scripts for that structure, the path, the branch and the barrier", "known_error": "In our tests on 22 ferroelectric phases, the polarisation at 0 K was typically 28% from the one measured at finite temperature and usually too high, by half or more in all five with barriers under 5 meV per atom. At worst it was 6.6 times the measured one in SrBi₂Ta₂O₉ and 3.5 times in Sn₂P₂S₆, or 1.9 and 2.3 times other published values, which we took up only after seeing those misses. No measurement tests the barrier or the field."}, "notes": ["The polarisation is the change from the reference, a non-polar structure halfway to the reversed crystal, on the one branch that the Berry phase follows over 7 points of a path from there to the crystal, which are interpolated and not relaxed. It is the charge that this route carries, and one that moves other atoms, or turns whole molecules, can give another size or the opposite sign.", "The reference was relaxed with its symmetry held, and is given with its own axes, origin and order of sites.", "The shifts of the crystal's sites run from the reference to the crystal, and are measured from the mean of the O atoms.", "The ideal field comes from the path's steepest slope of the energy against the polarisation, with the whole crystal turning over at once. Real crystals switch at far lower fields, by moving the walls between domains, if they don't break down first.", "Of six far references that were found, DFT was given only the two that a learned potential, PET-OMat, chose after relaxing each itself. No value here is the potential's.", "References were sought only in the crystal's primitive cell. An antipolar order that needs a larger cell wasn't tried, and could lie far lower, even below the crystal.", "The remaining notes are on the crystal's structure and ground state.", "The gap in r²SCAN is typically 20 to 30% too narrow, by our tests."], "caution": "Some of these results are doubtful; see the notes after them.", "values": {"spontaneous_polarisation_μC_per_cm2": 88.9, "switching_barrier_upper_bound_meV_per_atom": 53.6, "polar_well_depth_upper_bound_meV_per_atom": 47.4, "ideal_switching_field_upper_bound_MV_per_cm": 27.7, "its_components_along_the_axes_μC_per_cm2": {"c": -88.9}, "quanta_between_branches_μC_per_cm2": {"c": 46.8}, "shifts_along_the_polarisation_Å": {"Li": 0.58, "Ga": 0.6, "O1": -0.05, "O2": 0.05}, "reference_band_gap_eV": 3.7, "reference_energy_above_the_crystal_meV_per_atom": 47.4, "reference_structure": {"space_group": "Pnma", "cell": {"a": 5.662, "b": 4.1, "c": 6.896}, "sites": [["Li", "4c", 0.0764, 0.25, 0.1156], ["Ga", "4c", 0.0841, 0.25, 0.6327], ["O", "4c", 0.4124, 0.25, 0.6384], ["O", "4c", 0.4306, 0.25, 0.1088]]}}, "structure": {"cell": {"a": 5.395, "b": 6.351, "c": 5.008}, "sites": [["Li", "4a", 0.0821, 0.1244, 0], ["Ga", "4a", 0.0827, 0.6261, -0.0043], ["O", "4a", 0.0699, 0.6133, 0.6259], ["O", "4a", 0.0912, 0.1375, 0.6052]], "relaxed_in": "r²SCAN", "starting_structure": "a measured one from the Crystallography Open Database"}, "ground_state": {"method": "r²SCAN", "program": "our DFT code", "energy_above_hull_meV_per_atom": 0, "magnetic_order": "none"}, "notes_on_the_results": {"notes": ["The path has a hump, 63% of the way from the crystal to the reference. It may be far smaller or absent on a better path, and another route could be easier. Without the hump, the barrier would be the reference's own height.", "The path has a gap at every point that was calculated.", "Another reference, in space group I4_1/amd, lies 59.9 meV per atom above the crystal. Its unrelaxed path's barrier is 148 meV per atom. It gives the same polarisation.", "The search went on to far references, which take a large shear, or a shift of over 1.2 Å for some atom or 0.56 Å as a root mean square. Their paths' values are printed only for comparison, since a real crystal may well not switch by so long a route.", "A far one, in space group C222_1, lies 130 meV per atom above the crystal. Its unrelaxed path's barrier is 366 meV per atom, and it carries 51.4 μC/cm².", "A far one, in space group P2/c, lies 305 meV per atom above the crystal. Its unrelaxed path's barrier is 376 meV per atom, and it carries 4.6 μC/cm².", "The remaining notes are on the crystal's structure and ground state.", "Only estimates put some other structures of this formula higher, so one may still be lower. They rest partly on a stored DFT result in ABINIT's r²SCAN, shifted by a fit to the scale of our DFT code's r²SCAN, and partly on a structure that a learned potential relaxed, and DFT didn't."]}, "run_times": {"this_property": ["Our DFT code, r²SCAN relaxation, 6 runs (16 atoms): from 10 s (60 k-points, 2 steps) to 32 s (48 k-points, 13 steps) on 4 vCPUs (AMD EPYC), summing to 1.7 min.", "Our DFT code, r²SCAN relaxation, 2 runs (16 atoms, 54 k-points): 6 s (2 steps) and 12 s (12 steps) on 16 vCPUs (AMD EPYC).", "Our DFT code, r²SCAN single point, 4 runs: from 6 s (8 atoms, 600 k-points) to 18 s (16 atoms, 200 k-points) on 4 vCPUs (AMD EPYC), summing to 49 s.", "Our DFT code, r²SCAN single point (16 atoms, 250 k-points): 8 s on 16 vCPUs (AMD EPYC).", "Our DFT code, r²SCAN single point with band energies, 2 runs (16 atoms): 7 s (60 k-points, bands at 93 k-points) and 7 s (54 k-points, bands at 126 k-points) on 16 vCPUs (AMD EPYC).", "Our DFT code, r²SCAN single point with band energies, 9 runs: from 4 s (8 atoms, 128 k-points, bands at 6 k-points) to 18 s (16 atoms, 54 k-points, bands at 70 k-points) on 4 vCPUs (AMD EPYC), summing to 79 s.", "Our DFT code, r²SCAN single point with Berry-phase polarisation, 35 runs (16 atoms): from 9 s (144 k-points) to 19 s (5×5×5 k-mesh) on 4 vCPUs (AMD EPYC), summing to 9.0 min.", "The learned potential PET-OMat, screening of polarisation-switching paths (16 atoms, 6 paths): 54 s on 4 vCPUs (AMD EPYC).", "Together these used 66 vCPU-minutes."]}}